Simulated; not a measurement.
{"series": "Pt on C's site in different crystals, at a charge of +2, as a scatterer of heat", "what_changes": "the host, in order of its own conductivity", "about": "These values are gathered from the members' own records, and the series may have further members that aren't given here. A pair of members is compared in the methods that have both. The methods disagree on it if two put it in opposite orders, each by more than any stated margin, and it's otherwise too close to tell if one is within that margin. Signs are counted likewise. A percentage is null where the mean size is within the margin. Agreement between methods doesn't show that they're right.", "quantities": [{"quantity": "the thermal resistivity that 1e20 defects per cm³ add at 300 K, in m K/kW", "methods_and_checks": ["Each value is from VASP's force constants in that method, our T-matrix for one defect, and phono3py's Boltzmann equation, with our own sum over the three lowest branches. HSE06 and PBEsol take part of their force constants from r²SCAN, so the three aren't independent. Scattering by free carriers is left out, and for dopants that give them the measured added resistivity is typically four times r²SCAN's. For other impurities r²SCAN's is typically off by a factor of 1.6, either way. Both missed our pass mark of 1.5. Defects nearly always lower the conductivity, so the tally of signs says little here."], "members": [{"member": "4H-SiC", "note": "It's at 2a (0, 0, 0.1874).", "r²SCAN": 6.84, "HSE06": 6.75, "PBEsol": 7.19}, {"member": "3C-SiC", "r²SCAN": 4.59, "HSE06": 4.39, "PBEsol": 4.63}, {"member": "diamond", "r²SCAN": 1.66, "HSE06": 1.55, "PBEsol": 1.63}], "agreement": {"all methods": {"on_each_member's_sign": {"agree": 3, "disagree": 0}, "on_each_pair's_order": {"agree": 3, "disagree": 0}}, "HSE06 against r²SCAN": {"on_each_member's_sign": {"agree": 3, "disagree": 0}, "on_each_pair's_order": {"agree": 3, "disagree": 0}, "mean_difference": -0.133, "mean_absolute_difference_as_percent_of_the_mean_size": 3.1, "mean_absolute_difference_in_changes_between_members_as_percent_of_their_mean_size": 2.1}, "PBEsol against r²SCAN": {"on_each_member's_sign": {"agree": 3, "disagree": 0}, "on_each_pair's_order": {"agree": 3, "disagree": 0}, "mean_difference": 0.12, "mean_absolute_difference_as_percent_of_the_mean_size": 3.2, "mean_absolute_difference_in_changes_between_members_as_percent_of_their_mean_size": 7.3}}}, {"quantity": "the fall in the conductivity, as a mean over directions, at 300 K with 1e20 defects per cm³, in per cent", "methods_and_checks": ["Each value is from VASP's force constants in that method, our T-matrix for one defect, and phono3py's Boltzmann equation, with our own sum over the three lowest branches. HSE06 and PBEsol take part of their force constants from r²SCAN, so the three aren't independent. Scattering by free carriers is left out, and for dopants that give them the measured added resistivity is typically four times r²SCAN's. For other impurities r²SCAN's is typically off by a factor of 1.6, either way. Both missed our pass mark of 1.5. Defects nearly always lower the conductivity, so the tally of signs says little here."], "members": [{"member": "4H-SiC", "note": "It's at 2a (0, 0, 0.1874).", "r²SCAN": 73.8, "HSE06": 75.4, "PBEsol": 74.9}, {"member": "3C-SiC", "r²SCAN": 68.7, "HSE06": 69.4, "PBEsol": 68.2}, {"member": "diamond", "r²SCAN": 78.9, "HSE06": 79.6, "PBEsol": 78.4}], "agreement": {"margin": 1.0, "all methods": {"on_each_member's_sign": {"agree": 3, "disagree": 0}, "on_each_pair's_order": {"agree": 3, "disagree": 0}}, "HSE06 against r²SCAN": {"on_each_member's_sign": {"agree": 3, "disagree": 0}, "on_each_pair's_order": {"agree": 3, "disagree": 0}, "mean_difference": 1.0, "mean_absolute_difference_as_percent_of_the_mean_size": 1.4, "mean_absolute_difference_in_changes_between_members_as_percent_of_their_mean_size": 8.8}, "PBEsol against r²SCAN": {"on_each_member's_sign": {"agree": 3, "disagree": 0}, "on_each_pair's_order": {"agree": 3, "disagree": 0}, "mean_difference": 0.0333, "mean_absolute_difference_as_percent_of_the_mean_size": 0.9, "mean_absolute_difference_in_changes_between_members_as_percent_of_their_mean_size": 15.7}}}, {"quantity": "the guest's mean stiffness against being moved alone, as a change in per cent from that of the atom that it replaces", "methods_and_checks": ["Each value is from VASP's force constants in that method, our T-matrix for one defect, and phono3py's Boltzmann equation, with our own sum over the three lowest branches. HSE06 and PBEsol take part of their force constants from r²SCAN, so the three aren't independent. Scattering by free carriers is left out, and for dopants that give them the measured added resistivity is typically four times r²SCAN's. For other impurities r²SCAN's is typically off by a factor of 1.6, either way. Both missed our pass mark of 1.5."], "members": [{"member": "4H-SiC", "note": "It's at 2a (0, 0, 0.1874).", "r²SCAN": -15.0, "HSE06": -21.0, "PBEsol": -17.0}, {"member": "3C-SiC", "r²SCAN": -7.0, "HSE06": -12.0, "PBEsol": -8.0}, {"member": "diamond", "r²SCAN": 5.0, "HSE06": -1.0, "PBEsol": 3.0}], "agreement": {"margin": 2.0, "all methods": {"on_each_member's_sign": {"agree": 2, "disagree": 0, "too_close_to_tell": 1}, "on_each_pair's_order": {"agree": 3, "disagree": 0}}, "HSE06 against r²SCAN": {"on_each_member's_sign": {"agree": 2, "disagree": 0, "too_close_to_tell": 1}, "on_each_pair's_order": {"agree": 3, "disagree": 0}, "mean_difference": -5.67, "mean_absolute_difference_as_percent_of_the_mean_size": 63.0, "mean_absolute_difference_in_changes_between_members_as_percent_of_their_mean_size": 5.0}, "PBEsol against r²SCAN": {"on_each_member's_sign": {"agree": 3, "disagree": 0}, "on_each_pair's_order": {"agree": 3, "disagree": 0}, "mean_difference": -1.67, "mean_absolute_difference_as_percent_of_the_mean_size": 18.5, "mean_absolute_difference_in_changes_between_members_as_percent_of_their_mean_size": 5.0}}}]}